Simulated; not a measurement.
{"property": "formation energy and charge levels of a defect in a 2D semiconductor or insulator", "host": "monolayer HfS₂ (1T)", "formula": "HfS2", "defect": "an adatom of Re", "symbol": "Re_ad", "series": ["Adatoms on monolayer HfS₂, with what is put in changing", "Monolayers with Re as an adatom, with the host changing"], "method": "Plane-wave PAW DFT in our DFT code, on a free-standing monolayer that repeats only in its plane, with no symmetry and no vibrations. r²SCAN+rVV10 made 124 rough relaxations in a cell of 36 sites at one k-point, from different sites, remade bonds, random moves and net spins, and from the lowest neutral shapes among 120 relaxations in a learned potential. The search had no starts from the learned potential PET-MAD. In 3,051 other cases its starts gave a neutral form over 0.1 eV (4% of a typical gap) below the other first starts' in 1.0%, and such a form of another defect in 2.4%. That test covered only neutral states. r²SCAN+rVV10 relaxed the lowest few at each charge in the main cell of 108 sites at Γ, and HSE06, which has no dispersion here, relaxed the lowest few of those, and each charge's shape at the next. r²SCAN+rVV10 also tried HSE06's lowest. rev-vdW-DF2 relaxed only r²SCAN+rVV10's lowest, or failing that HSE06's. Each of these three functionals has its own lattice, which is held. Forces were brought under 0.025 eV/Å. The charges from −2 to +2 were tried. The screened hybrid is a single point on HSE06's structure. It is r²SCAN with a share of exact exchange that follows the sheet's calculated screening, from 10% at short range to 100% at long range. Spin–orbit coupling is only in the values that name it, which are single points with any moment along the normal. Each listed charge's lowest state in the main cell was tested by our DFT code's search for lower electronic states. A charged cell is corrected to a lone defect by our own form of the dielectric-slab correction (after Komsa and others, Phys. Rev. X 4, 031044), with r²SCAN+rVV10's static polarisabilities and the far atoms' potentials.", "lab_check_and_known_error": "This kind missed its lab check for levels, sites and ionisation energies, and passed it for the type of doping. The levels were measured by tunnelling in Mo and W dichalcogenides on substrates, while these sheets are free, and are themselves uncertain by 0.1 to 0.35 eV. With spin–orbit shifts added, HSE06's one-electron levels missed 21 measured depths by 0.30 eV on average (14% of the gap, against a mark of 10%), mostly by being shallower, and ordered 87% of clearly different pairs rightly. Its charge transition levels missed 12 by 0.29 eV (15%), the screened hybrid's by 0.27 (14%), and both ordered only 55% rightly. HSE06 had the measured type of doping in 24 of 26 cases, and the site, shape or spin in 10 of 14, some of them measured on thicker crystals, and two hosts' ionisation energies missed by 3% on average. Before doubtful measurements were set aside those were 25 of 29, 10 of 15 and, for three hosts, 6%. No formation energy was checked against a measurement. In r²SCAN+rVV10, and mostly in Mo and W dichalcogenides, a cell about twice as large moved formation energies and levels by 0.02 eV on average (under 1% of the mean energy or gap), though a shallow carrier's can move by 0.2. In that functional VASP repeated 49 formation energies to 0.02 eV on average (0.7% of their mean size), and 99 levels to under 0.01 eV (0.3% of the gap). In 59 cases from across this kind, a search with three times the starts found an HSE06 state that was over 0.1 eV lower (4% of a typical gap) at 10 of 195 charges, by up to 0.85 eV, though at none in a Mo or W dichalcogenide.", "definitions": "A defect counts as named while its guests stay near their sites and no other atom leaves its own by most of a bond. Other defects of the same atoms, such as swaps, weren't searched in full. Charge transition levels are thermodynamic, between the lowest shapes and spins found at each charge, and include the weakly screened energy of charging a sheet in vacuum. Of the band gaps, only the screened hybrid's and G₀W₀'s have that energy too, so a level just beyond another method's edge (a negative depth) can be inside a free sheet's gap. The screened hybrid's depths can be a few tenths of an eV too large, as its gap is mostly wider than G₀W₀'s and lacks spin–orbit coupling. A substrate or a dielectric would narrow the gap, and make donors and acceptors shallower. A carrier spreads over the cell if its mean weight on the outer half of the atoms is over 60% of that on all. A charge that is only such a carrier isn't counted, and a method that doesn't hold a charge has no value for its levels. A defect that is positive at mid-gap acts as a donor, and one that is negative as an acceptor, while a neutral one may still be a deep trap. There two charges are given where a level lies within 0.1 eV, and a neutral defect's spread carrier counts as given up. The screening length is 2π times the in-plane polarisability. One-electron levels are Kohn–Sham eigenvalues above that method's valence band, aligned by the far atoms with no charge correction. They're among the ten bands on either side of the last filled one, less those that spread over the cell. Without spin or spin–orbit coupling each holds two electrons. HSE06's solid reservoirs have r²SCAN+rVV10's cells, which are scaled to its own minimum unless they hold layers, chains or molecules. In a limit that is rich in one of the host's elements, the monolayer sets the other's, and no further compound is considered. A method in which the monolayer is unstable against its elements has no such limits. Heights count from the bent sheet, and nearest atoms are in Å from the defect's middle, with z along the normal. Moments are Hirshfeld's. A small v is a vacancy.", "notes": ["HSE06 suits metals poorly, so its formation energies that rest on metallic Re are less sure, though the levels don't rest on that. In HSE06, r²SCAN+rVV10 and rev-vdW-DF2 that metal has a cohesion of about 6.8, 8.0 and 8.1 eV an atom.", "At the charge -2, HSE06 didn't hold a further electron at the defect.", "The charge +3 wasn't tried, and may be stable too."], "host_values": {"lattice_constants_Å": {"HSE06": [3.649], "r²SCAN+rVV10": [3.633], "rev-vdW-DF2": [3.629]}, "bonds_in_HSE06_Å": {"Hf–S": [2.55]}, "band_gap_eV": {"HSE06": 2.18, "screened hybrid": 3.05, "r²SCAN+rVV10": 1.63, "rev-vdW-DF2": 1.22, "r²SCAN+rVV10 with spin–orbit coupling": 1.56, "G₀W₀ from r²SCAN, on HSE06's structure": 3.04}, "valence_band_from_the_vacuum_eV": {"HSE06": -7.06, "screened hybrid": -7.5, "r²SCAN+rVV10": -6.71, "rev-vdW-DF2": -6.52, "r²SCAN+rVV10 with spin–orbit coupling": -6.64}, "static_screening_length_in_r²SCAN+rVV10_Å": 101.8, "carriers_trapped_by_the_perfect_sheet": {"about": "In the same cells and methods, the sheet with no defect was searched for a pair of holes or of electrons that traps itself, from joined atoms and broken bonds, and in HSE06 for a single carrier, from a few distortions. A positive depth means that they are lower trapped than in the band, and a negative one that the state is metastable. No barrier to trapping was calculated, and none of this was checked against a measurement.", "states": [{"carriers": "two holes", "structure_in_HSE06": "Of the host's atoms, these have drawn together: S–S from 3.65 to 2.09 Å. Of the host's atoms, these have drawn apart: Hf–S from 2.55 to 3.66 Å (×2). The sheet bends by 0.2 Å across the cell.", "transition": "(+2/0)", "above_the_valence_band_eV": {"HSE06": -0.27, "screened hybrid": 0.06, "r²SCAN+rVV10": -0.7}}]}, "formation_energy_eV_per_formula_unit": {"HSE06": -5.32, "r²SCAN+rVV10": -5.21, "rev-vdW-DF2": -4.72}}, "formation_energy_when_neutral_eV": {"from hcp Re": {"HSE06": 3.83, "r²SCAN+rVV10": 4.06, "rev-vdW-DF2": 3.77}}, "energy_released_as_the_free_neutral_atom_joins_the_sheet_eV": {"HSE06": 3.0, "r²SCAN+rVV10": 3.9, "rev-vdW-DF2": 4.31}, "charge_with_the_Fermi_level_at_mid_gap": {"HSE06": "+1", "screened hybrid": "+1", "r²SCAN+rVV10": "+1", "rev-vdW-DF2": "+1"}, "charges_stable_within_the_gap": {"HSE06": [2, 1, 0, -1], "screened hybrid": [2, 1, 0, -1]}, "charge_transition_levels": [{"transition": "(+2/+1)", "from_the_vacuum_eV": {"HSE06": -6.43, "screened hybrid": -6.46, "r²SCAN+rVV10": -6.58, "rev-vdW-DF2": -6.74, "r²SCAN+rVV10 with spin–orbit coupling": -6.58}, "above_the_valence_band_eV": {"HSE06": 0.62, "screened hybrid": 1.04, "r²SCAN+rVV10": 0.12, "rev-vdW-DF2": -0.22, "r²SCAN+rVV10 with spin–orbit coupling": 0.06}, "below_the_conduction_band_eV": {"HSE06": 1.56, "screened hybrid": 2.02, "r²SCAN+rVV10": 1.5, "rev-vdW-DF2": 1.44, "r²SCAN+rVV10 with spin–orbit coupling": 1.5}}, {"transition": "(+1/0)", "from_the_vacuum_eV": {"HSE06": -5.81, "screened hybrid": -5.85, "r²SCAN+rVV10": -5.78, "rev-vdW-DF2": -5.78, "r²SCAN+rVV10 with spin–orbit coupling": -5.75}, "above_the_valence_band_eV": {"HSE06": 1.25, "screened hybrid": 1.65, "r²SCAN+rVV10": 0.93, "rev-vdW-DF2": 0.74, "r²SCAN+rVV10 with spin–orbit coupling": 0.89}, "below_the_conduction_band_eV": {"HSE06": 0.94, "screened hybrid": 1.41, "r²SCAN+rVV10": 0.69, "rev-vdW-DF2": 0.48, "r²SCAN+rVV10 with spin–orbit coupling": 0.67}}, {"transition": "(0/-1)", "from_the_vacuum_eV": {"HSE06": -5.42, "screened hybrid": -5.47, "r²SCAN+rVV10": -5.42, "rev-vdW-DF2": -5.42, "r²SCAN+rVV10 with spin–orbit coupling": -5.39}, "above_the_valence_band_eV": {"HSE06": 1.64, "screened hybrid": 2.02, "r²SCAN+rVV10": 1.29, "rev-vdW-DF2": 1.09, "r²SCAN+rVV10 with spin–orbit coupling": 1.25}, "below_the_conduction_band_eV": {"HSE06": 0.54, "screened hybrid": 1.03, "r²SCAN+rVV10": 0.34, "rev-vdW-DF2": 0.13, "r²SCAN+rVV10 with spin–orbit coupling": 0.31}}], "agreement_of_the_methods": "HSE06, r²SCAN+rVV10 and rev-vdW-DF2 agree on the sign of the formation energy from the elements, and span 0.29 eV, or 7% of the largest. HSE06, screened hybrid, r²SCAN+rVV10 and rev-vdW-DF2 agree on its charge at mid-gap. From the vacuum, the 4 functionals' (+2/+1) levels span 0.31 eV, or 14% of HSE06's gap. From the vacuum, the 4 functionals' (+1/0) levels span 0.07 eV, or 3% of HSE06's gap. From the vacuum, the 4 functionals' (0/-1) levels span 0.05 eV, or 2% of HSE06's gap.", "states": [{"charge": 2, "method": "HSE06", "net_spin_μB": 1, "structure": "One Re lies 1.38 Å from the sheet's middle plane, in a hollow, with 4 S at 2.14, 2.40 (×2) and 2.44 Å and 3 Hf at 2.77 (×2) and 3.03 Å. Of the host's atoms, these have drawn apart: Hf–S from 2.55 to 3.34 Å (×2).", "largest_moments_μB": ["Re 0.75", "S 0.07"], "Bader_charges_e": ["Re +0.62"], "one_electron_levels_in_the_gap_eV": {"HSE06": ["0.41: up, filled, 65% on S, 19% on Re, 16% on Hf", "2.07: up, empty, 44% on S, 37% on Hf, 19% on Re", "0.52: down, filled, 61% on S, 21% on Re, 18% on Hf", "1.86: down, empty, 38% on S, 35% on Re, 28% on Hf"], "r²SCAN+rVV10 with spin–orbit coupling": ["0.30: filled", "0.40: filled", "1.09: empty", "1.43: empty", "1.47: empty"]}, "charge_correction_eV": 1.98, "nearest_atoms": ["Re 0.00 0.00 1.47", "S 0.00 -2.08 2.01", "S 1.86 1.52 1.49", "S -1.86 1.52 1.49", "S 0.00 0.32 -0.95", "Hf 2.19 -0.67 -0.09", "Hf -2.19 -0.67 -0.09", "Hf 0.00 2.70 0.08"], "next_states_found": [{"higher_by_eV": {"HSE06": 0.32}, "net_spin_μB": 1, "structure": "One Re lies 0.62 Å beyond the sheet's outer plane of atoms, in line with a site of S on the sheet's far side along the normal, with 3 S at 2.24 Å and 3 Hf at 2.85 (×2) and 3.23 Å."}, {"higher_by_eV": {"HSE06": 0.35}, "net_spin_μB": 3, "structure": "One Re lies 0.54 Å beyond the sheet's outer plane of atoms, in a hollow, with 3 S at 2.24 and 2.32 (×2) Å and 3 Hf at 2.68 and 3.86 (×2) Å. Of the host's atoms, these have drawn apart: Hf–S from 2.55 to 3.87 Å. The sheet bends by 0.2 Å across the cell."}]}, {"charge": 1, "method": "HSE06", "net_spin_μB": 0, "structure": "One Re lies 0.60 Å beyond the sheet's outer plane of atoms, in line with a site of S on the sheet's far side along the normal, with 3 S at 2.27 Å and 3 Hf at 2.86 Å.", "Bader_charges_e": ["Re +0.48"], "one_electron_levels_in_the_gap_eV": {"HSE06": ["0.20 (×2): filled, 56% on S, 31% on Re, 14% on Hf", "1.98 (×2): empty, 40% on Re, 36% on S, 24% on Hf"], "r²SCAN+rVV10 with spin–orbit coupling": ["0.16 (×4): filled", "1.28 (×2): empty", "1.32 (×2): empty"]}, "charge_correction_eV": 0.53, "nearest_atoms": ["Re 0.00 0.00 2.05", "S 1.93 1.12 1.62", "S -0.01 -2.23 1.61", "S -1.93 1.11 1.61", "Hf 1.75 -1.01 0.04", "Hf -0.01 2.03 0.05", "Hf -1.77 -1.02 0.04", "S -0.01 0.00 -1.51"], "next_states_found": [{"higher_by_eV": {"HSE06": 0.41}, "net_spin_μB": 2, "structure": "One Re lies 0.63 Å beyond the sheet's outer plane of atoms, in line with a site of S on the sheet's far side along the normal, with 3 S at 2.24 and 2.30 (×2) Å and 3 Hf at 2.82 (×2) and 3.28 Å."}]}, {"charge": 0, "method": "HSE06", "net_spin_μB": 1, "structure": "One Re lies 0.61 Å beyond the sheet's outer plane of atoms, in line with a site of S on the sheet's far side along the normal, with 3 S at 2.30 Å and 3 Hf at 2.85 Å.", "largest_moments_μB": ["Re 0.85"], "Bader_charges_e": ["Re +0.35"], "one_electron_levels_in_the_gap_eV": {"HSE06": ["0.11: up, filled, 52% on S, 34% on Re, 13% on Hf", "0.19: up, filled, 51% on S, 33% on Re, 15% on Hf", "0.92: up, filled, 44% on Re, 40% on S, 16% on Hf", "1.91: up, empty, 42% on Re, 34% on S, 24% on Hf", "0.08: down, filled, 46% on Re, 39% on S, 15% on Hf", "0.39 (×2): down, filled, 49% on S, 31% on Re, 20% on Hf", "2.18: down, empty, 42% on Hf, 38% on S, 20% on Re"], "r²SCAN+rVV10 with spin–orbit coupling": ["0.12: filled", "0.19: filled", "0.25: filled", "0.29: filled", "0.89: filled", "1.20: empty", "1.48: empty"]}, "nearest_atoms": ["Re 0.00 0.00 2.08", "S 0.00 -2.23 1.57", "S 1.96 1.09 1.59", "S -1.96 1.09 1.59", "Hf 0.00 1.98 0.05", "Hf -1.76 -1.04 0.09", "Hf 1.76 -1.04 0.09", "S 0.00 -0.04 -1.50"], "next_states_found": [{"higher_by_eV": {"HSE06": 0.22}, "net_spin_μB": 3, "structure": "One Re lies 0.46 Å beyond the sheet's outer plane of atoms, in line with a site of S on the sheet's far side along the normal, with 3 S at 2.32 Å and 3 Hf at 2.87 Å. The sheet bends by 0.2 Å across the cell."}]}, {"charge": -1, "method": "HSE06", "net_spin_μB": 2, "structure": "One Re lies 0.63 Å beyond the sheet's outer plane of atoms, in line with a site of S on the sheet's far side along the normal, with 3 S at 2.31 Å and 3 Hf at 2.85 Å.", "largest_moments_μB": ["Re 1.61", "S 0.09", "S 0.09", "S 0.09"], "Bader_charges_e": ["Re +0.22"], "one_electron_levels_in_the_gap_eV": {"HSE06": ["0.17 (×2): up, filled, 46% on S, 38% on Re, 16% on Hf", "0.99 (×2): up, filled, 45% on Re, 37% on S, 18% on Hf", "0.43: down, filled, 41% on Re, 37% on S, 22% on Hf", "0.62 (×2): down, filled, 41% on S, 32% on Re, 27% on Hf"], "r²SCAN+rVV10 with spin–orbit coupling": ["0.17: filled", "0.31: filled", "0.36: filled", "0.44: filled", "0.91 (×2): filled"]}, "charge_correction_eV": 0.42, "nearest_atoms": ["Re 0.00 0.00 2.11", "S 1.94 1.12 1.57", "S 0.00 -2.24 1.57", "S -1.94 1.12 1.57", "Hf 1.75 -1.01 0.10", "Hf 0.00 2.02 0.10", "Hf -1.75 -1.01 0.10", "S 0.00 0.00 -1.49"]}], "lowest_neutral_shapes_of_the_search": [{"method": "r²SCAN+rVV10, roughly, in the small cell", "above_the_lowest_eV": 0.0, "net_spin_μB": 1, "structure": "One Re lies 0.58 Å beyond the sheet's outer plane of atoms, in line with a site of S on the sheet's far side along the normal, with 3 S at 2.29 Å and 3 Hf at 2.83 (×2) and 2.87 Å."}, {"method": "r²SCAN+rVV10, roughly, in the small cell", "above_the_lowest_eV": 0.26, "net_spin_μB": 3, "structure": "One Re lies 0.44 Å beyond the sheet's outer plane of atoms, in line with a site of S on the sheet's far side along the normal, with 3 S at 2.31 Å and 3 Hf at 2.86 Å."}, {"method": "r²SCAN+rVV10, roughly, in the small cell", "above_the_lowest_eV": 0.3, "net_spin_μB": 3, "structure": "One Re lies 0.64 Å beyond the sheet's outer plane of atoms, in line with a site of S on the sheet's far side along the normal, with 3 S at 2.28 and 2.31 (×2) Å and 3 Hf at 2.84 (×2) and 3.13 Å."}, {"method": "r²SCAN+rVV10, roughly, in the small cell", "above_the_lowest_eV": 0.48, "net_spin_μB": 1, "structure": "One S lies 0.76 Å outwards and 0.73 Å sideways from a site of S, with 1 Re at 2.22 Å and 2 Hf at 2.62 Å. From it, that site's other neighbours are 1 Hf at 4.06 Å. One Re lies 0.32 Å beyond the sheet's outer plane of atoms, in a hollow, with 3 S at 2.22 and 2.38 (×2) Å and 3 Hf at 2.48 and 3.24 (×2) Å. The sheet bends by 0.2 Å across the cell."}], "run_times": ["r²SCAN+rVV10 single point in our DFT code (36 atoms): 14 s on 4 vCPUs (AMD EPYC).", "r²SCAN+rVV10 rough relaxations of the search, up to eight in turn, in our DFT code, 25 runs (37 atoms): 92 to 3,181 s each on 4 vCPUs (AMD EPYC 9755).", "relaxations with a learned potential, and not DFT (37 atoms): 6 s on one shared H100.", "r²SCAN+rVV10 single point in our DFT code, 6 runs (108 to 109 atoms): 43 to 256 s each on 16 vCPUs (AMD EPYC, AMD EPYC 9755).", "r²SCAN+rVV10 relaxation in our DFT code, 15 runs (109 atoms): 161 to 973 s each on 16 vCPUs (AMD EPYC 9755).", "HSE06 single point in our DFT code (108 atoms): 17 s on one H200.", "HSE06 relaxation in our DFT code, 12 runs (109 atoms): 15 to 51 s each on one H100.", "HSE06 search for a lower electronic state in our DFT code, 4 runs (109 atoms): 35 to 88 s each on one H100.", "r²SCAN+rVV10 search for a lower electronic state in our DFT code, 4 runs (109 atoms): 471 to 1,003 s each on 16 vCPUs (AMD EPYC 9755).", "screened hybrid single point in our DFT code (108 atoms): 38 s on one H200.", "screened hybrid single point with a search for a lower electronic state in our DFT code, 4 runs (109 atoms): 68 to 207 s each on one H100.", "rev-vdW-DF2 single point in our DFT code (108 atoms): 30 s on 16 vCPUs (AMD EPYC).", "rev-vdW-DF2 relaxation with a search for a lower electronic state in our DFT code, 4 runs (109 atoms): 167 to 563 s each on 16 vCPUs (AMD EPYC 9755).", "r²SCAN+rVV10 spin–orbit single point in our DFT code (108 atoms): 22 s on one H100.", "r²SCAN+rVV10 spin–orbit single point with a search for a lower electronic state in our DFT code, 4 runs (109 atoms): 26 to 53 s each on one H100."]}